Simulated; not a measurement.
{"formula": "Na3Ce2MgS6", "space_group": "C2/m", "property": "relaxed structure and formation energy", "method": {"name": "r²SCAN", "program": "dft", "known_error": "On compounds other than oxides and halides in our tests, it missed measured formation enthalpies by 0.06 eV per atom and volumes by 1.6% on average. Its competing phases and elements may have used any of our builds. Put on one zero, their energies agreed within 0.13 meV per atom in nine of ten, but about one magnetic run in fifty ended in another state."}, "notes": ["A learned potential took the relaxation's first steps, and DFT finished it. No distortion of lower symmetry was looked for, except any that an order of spins or orbitals brings, so the crystal may be unstable against one.", "The hull is built from a list of measured and predicted phases of these elements, in the same method. Most of those were relaxed by a learned potential and then loosely by DFT, which in a few left the potential's cell as it was.", "The states at the Fermi level are averaged over about 0.1 eV.", "A label such as Na1 counts that element's sites, in the structure's order.", "The formation energy is relative to bcc Na, fcc Ce, hcp Mg and orthorhombic S₈.", "Our list of phases has no other structure of this formula, so none was compared.", "r²SCAN leaves the 4f electron of trivalent Ce at the Fermi level, which can make an insulator a metal. A partly filled 4f shell has several states in r²SCAN, and a calculation can end in one that is up to 0.1 eV per atom above the lowest.", "r²SCAN can give a metal moments that are too large, or that the real one lacks, and can choose the wrong order.", "The moment on Ce is the spin alone, without the orbital moment, which opposes the spin and is usually larger."], "caution": "Some of these results are doubtful; see the notes after them.", "structure": {"cell": {"a": 6.929, "b": 11.991, "c": 6.987, "beta": 109.29}, "sites": [["Na", "2a", 0, 0, 0], ["Na", "4g", 0, 0.3346, 0], ["Ce", "4h", 0, 0.1669, 0.5], ["Mg", "2d", 0, 0.5, 0.5], ["S", "4i", 0.2512, 0, 0.7263], ["S", "8j", 0.2382, 0.3375, 0.7275]], "relaxed_in": "r²SCAN", "before_relaxation": {"source": "a calculated one from the Alexandria database", "space_group": "C2/m", "cell": {"a": 6.937, "b": 12.018, "c": 7.032, "beta": 109.17}, "sites": [["Na", "2a", 0, 0, 0], ["Na", "4g", 0, 0.3347, 0], ["Ce", "4h", 0, 0.1668, 0.5], ["Mg", "2d", 0, 0.5, 0.5], ["S", "4i", 0.2501, 0, 0.7249], ["S", "8j", 0.238, 0.3374, 0.7263]]}}, "values": {"formation_energy_eV_per_atom": -1.867, "energy_above_hull_meV_per_atom": 8, "cohesive_energy_eV_per_atom": 4.42, "band_gap_eV": 0.0, "states_at_fermi_level_per_eV_per_atom": 0.89, "unenhanced_sommerfeld_coefficient_mJ_per_K2_per_mol_of_atoms": 2.09, "density_g_per_cm3": 3.43, "volume_Å3_per_atom": 22.83, "magnetic_order": "antiferromagnetic", "kind_of_order_is_decided_in_this_method": false, "net_moment_μB_per_formula_unit": 0.0, "dimensions_of_bonding": 3, "is_polar": false, "nearest_neighbours_Å": {"Mg–S": 2.7, "Ce–S": 2.77, "Na–S": 2.9}, "neighbours": {"Na1": "6 S (4 at 2.90 and 2 at 2.98 Å) [NaS₆ octahedron, angles 84 to 96°]", "Na2": "6 S (4 at 2.90 and 2 at 2.98 Å) [NaS₆ octahedron, angles 84 to 95°]", "Ce": "6 S (2 at 2.77 and 4 at 2.78 Å) [CeS₆ octahedron, angles 85 to 94°]", "Mg": "6 S at 2.70 Å [MgS₆ octahedron]", "S1": "1 Mg at 2.70 Å, 2 Ce at 2.78 Å and 3 Na (2 at 2.90 and 1 at 2.98 Å)", "S2": "1 Mg at 2.70 Å, 2 Ce at 2.77 and 2.78 Å and 3 Na (2 at 2.90 and 1 at 2.98 Å)"}, "shortest_distances_of_other_pairs_Å": {"Na–Na": 3.97, "Ce–Mg": 3.99, "Ce–Ce": 4.0}, "lowest_mixture_of_other_formulas": [{"formula": "Na2CeS3", "space_group": "C2/m", "share_of_atoms": 0.5, "formation_energy_eV_per_atom": -1.796, "structure_is_by_analogy": true}, {"formula": "NaCeS2", "space_group": "R-3m", "share_of_atoms": 0.333, "formation_energy_eV_per_atom": -2.094, "structure_is_from": "the Materials Project"}, {"formula": "MgS", "space_group": "Fm-3m", "share_of_atoms": 0.167, "formation_energy_eV_per_atom": -1.677, "structure_is_from": "the Materials Project"}], "energy_above_that_mixture_meV_per_atom": 8}, "notes_on_the_results": {"notes": ["Through its 6 S, each Na shares edges with 6 Na, 4 Ce and 2 Mg, and corners with 4 Ce and 2 Mg. Through its 6 S, Ce shares edges with 6 Na, 3 Ce and 3 Mg, and corners with 6 Na. Through its 6 S, Mg shares edges with 6 Na and 6 Ce, and corners with 6 Na.", "The magnetic order is undecided, since the states that were compared may fill their orbitals differently.", "Any gap is under 0.05 eV. Its Fermi level lies less than 0.1 eV above a gap of about 1.3 eV, with 2 electrons between them for every 24 atoms, and less than 0.1 eV below a gap of about 0.6 eV, with 2 holes between them for every 24 atoms."]}, "run_times": {"relaxation_and_ground_state": ["The learned potential PET-MAD, first guess at the structure, which DFT may not use (12 atoms): 16 s on 4 vCPUs (AMD EPYC).", "r²SCAN single point, 2 runs (12 atoms): 15 s (5×5×5 k-mesh, light settings) and 18 s (32 k-points, spin-polarised) on 4 vCPUs (Intel Xeon).", "r²SCAN single point, 16 runs (spin-polarised): from 10 s (12 atoms, 180 k-points, light settings) to 80 s (24 atoms, 196 k-points) on 16 vCPUs (Intel Xeon), summing to 6.9 min.", "r²SCAN relaxation (12 atoms, 160 k-points, spin-polarised, 5 steps): 30 s on 16 vCPUs (Intel Xeon).", "r²SCAN single point, 3 runs (spin-polarised, light settings): from 42 s (24 atoms, 75 k-points) to 1.8 min (24 atoms, 72 k-points) on 16 vCPUs (Intel Xeon), summing to 3.4 min.", "r²SCAN single point with band energies (24 atoms, 196 k-points, bands at 276 k-points, spin-polarised): 3.4 min on 16 vCPUs (Intel Xeon).", "Together these used 3.8 vCPU-hours."]}}